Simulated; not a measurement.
{"property": "adsorption energy", "adsorbate": "pyridine", "adsorbate_name": "pyridine", "adsorbate_formula": "C5H5N", "surface": "amorphous SiO₂ with 4.1 OH per nm²", "series": ["Adsorption of aromatic rings on amorphous SiO₂ with 4.1 OH per nm², changing the ring", "Adsorption of pyridine on hydroxylated amorphous oxides, changing the oxide", "Adsorption of pyridine on hydroxylated SiO₂, changing its form and face", "Adsorption of pyridine on the metals, nitrides and oxides that meet in selective deposition, changing the surface", "Adsorption of pyridine on amorphous SiO₂, changing how the surface is ended"], "definition": "The energy of the slab with one adsorbate, less those of the relaxed clean slab and the free adsorbate, so that a negative one means binding. It has no zero-point, thermal or spin–orbit term.", "method": "Plane-wave PAW DFT, with a dipole correction and Gaussian smearing of 0.01 eV, extrapolated to none. r²SCAN+rVV10 relaxed the slabs at a cutoff of 570 eV with the Γ point. rev-vdW-DF2, RPBE-D3, HSE06-D3 and ωB97M-V are self-consistent single points on those structures, at 510 eV (570 for ωB97M-V). D3 is the dftd3 library's, with zero damping for RPBE and Becke–Johnson damping for HSE06. The free adsorbate is in a box, at Γ, relaxed from a conformer that the learned potential OrbMol chose. The DFT code's cutoffs are the middle of a smooth edge, and its single points have its search for lower electronic states. The slab's runs have no spin, and that with the adsorbate was tested for a magnetic state.", "slab": "The slab was cut from a glass that the learned potential PET-MAD-S 1.6 quenched from the melt, and that r²SCAN+rVV10 relaxed to zero stress. Its lower part is held, and the cut bonds there are capped with H or OH. That potential chose which silanols to condense, and annealed the top, and r²SCAN+rVV10 then chose among several forms. Its cell has 60 O, 29 Si and 12 H, and one adsorbate on one side, which is 0.69 per nm².", "search": "The learned potential PET-MAD with D3 and another learned potential proposed poses from 240 starts and 80 further moves. DFT took a few steps in 10 trials, and went on to relax 4. The search was for the whole molecule, and didn't look for its reactions, whose products may lie much lower. Starts were put in contact, so a barrier may lie between the gas and a structure here.", "known_errors": "Against 14 measured energies of small molecules on hydroxylated silica, r²SCAN+rVV10 failed our check. It missed them by 0.51 eV on average (95% of their mean), mostly binding too strongly, and changes between like cases by 0.30 eV (326%). The other methods' errors in the energies were 83% in rev-vdW-DF2, 78% in RPBE-D3, 101% in HSE06-D3 and 93% in ωB97M-V. All but one of those cases set a powder against the best site of a small patch of glass, which has deep hollows and strained Si. They leave out additions across a Si–O bond, by a rule made after the first results. On quartz, the one crystal, r²SCAN+rVV10's error was 5%. In 76 adsorptions of molecules on silicon and, less often, its oxide and nitride, mostly weak ones, the mean differences from our values corrected to CCSD(T) were 8% (0.05 eV) for r²SCAN+rVV10, 10% for rev-vdW-DF2, 12% for ωB97M-V, 15% for RPBE-D3 and 17% for HSE06-D3. In 70 random cases, two searches that were at least as thorough as this one differed by over 0.05 eV in five (by up to 1.2 eV, or about 50%), and in a sixth only one of them found a minimum with the molecule whole. So a lower structure is missed in a few per cent or more. In 25 cases, 1.3 to 2 times the area moved the energy by 0.02 eV on average (1%), and 0.19 at most. In 27 cases on nine crystalline faces, a slab half as thick again moved it by 0.01 eV on average (1%) and 0.08 at most, but on rutile TiO₂(110) the thickness moved it by up to 0.3 eV (12%). ", "notes": ["This is one patch of 1.5 nm² of one glass, whose sites differ from each other and from other patches'. It has strained small rings, and hollows about 5 Å deep.", "The energies here count from a higher, metastable form."], "adsorption_energy_eV": {"r²SCAN+rVV10": -1.17, "rev-vdW-DF2": -1.15, "RPBE-D3": -1.18, "HSE06-D3": -1.28, "ωB97M-V": -1.12}, "agreement": "The 5 functionals agree on the sign. They span 0.16 eV, or 14% of r²SCAN+rVV10's value.", "log10_of_the_desorption_rate_per_s": {"about": "Only an estimate, which takes the binding energy for the barrier. Its prefactor of 1e16 per second is assumed, and could be off by two or three powers of ten. Each 0.1 eV of error in the energy is about another, and r²SCAN+rVV10 mostly binds too strongly, so the true rate is probably higher, and may lie outside the range. A reaction may come first.", "150 °C": {"r²SCAN+rVV10": 2, "range_over_the_functionals": [1, 3]}, "300 °C": {"r²SCAN+rVV10": 6, "range_over_the_functionals": [5, 6]}}, "in_r²SCAN+rVV10": {"geometry": {"about": "A bond here is a distance within 0.4 Å of the sum of two covalent radii, or 0.3 Å with H.", "binding": "No atom of it is within bonding distance of the surface. It accepts 1 hydrogen bond.", "hydrogen_bonds_ang": [{"surface O–H···N": 1.54}], "height_of_its_lowest_C_over_the_outermost_O_ang": -0.62, "largest_move_in_the_slab_but_for_H_ang": {"O": 0.21}, "shortest_distance_to_its_periodic_images_ang": 7.92}, "parts_of_the_energy_eV": {"straining_the_slab": 0.26, "straining_the_adsorbate": 0.01, "joining_the_two_in_those_shapes": -1.44}, "rVV10's_term_within_the_whole_eV": -0.33, "bader_charges_e": {"net_on_the_adsorbate's_atoms": 0.1, "at_its_closest_bonds_before_and_after": {"surface H (which had bonds to 1 O)": [0.62, 0.64], "adsorbate N (which had bonds to 2 C)": [-1.24, -1.32]}}, "dipole_of_the_free_adsorbate_debye": 2.27, "shift_of_the_vacuum_level_on_adsorption_eV": -0.08, "structure": {"about": "In Å, from the slab's nearest atom, with z along the outward normal.", "cell_ang": [[12.048, 0.0, 0.0], [-0.184, 12.041, 0.0], [0.0, 0.0, 32.0]], "adsorbate": ["C 4.10 -1.29 0.21", "C 3.16 -2.17 -0.31", "C 1.83 -1.77 -0.35", "N 1.43 -0.58 0.08", "C 2.34 0.27 0.57", "C 3.69 -0.04 0.64", "H 5.14 -1.58 0.28", "H 3.45 -3.16 -0.66", "H 1.06 -2.43 -0.75", "H 1.96 1.23 0.90", "H 4.39 0.68 1.04"], "nearest_atoms_of_the_slab": ["H 0.00 0.00 0.00", "O 7.40 -2.00 0.27", "O -0.79 -4.03 -0.09", "O -0.89 0.54 -0.10", "H 7.71 -1.08 0.14", "H -1.07 -3.43 0.61", "O 2.98 -5.19 -2.62", "O 0.18 3.00 -0.48", "O 6.26 -4.03 -0.93", "O -1.28 -2.97 -2.48", "Si 7.44 -2.93 -1.03", "O 2.00 -2.86 -3.67", "O 4.78 -6.11 -0.95", "O 2.02 2.39 -2.17", "O 1.73 -0.20 -3.25", "Si -1.71 -4.12 -1.42", "O 7.17 -2.02 -2.38", "Si -0.83 1.83 -1.06", "Si 1.21 3.67 -1.53", "Si 1.35 -1.46 -4.22", "Si 3.59 -6.54 -1.93", "Si 2.05 -4.49 -3.76", "O 7.14 2.53 -0.50", "Si 6.17 -5.53 -1.51", "O -0.30 1.40 -2.57", "Si 1.22 1.35 -3.14", "O 0.56 -5.03 -3.54", "O 8.49 0.29 -0.29"]}}, "orbital_levels_from_the_vacuum_eV": {"about": "A thin slab's edges differ from a thick crystal's, and may be those of either face. An empty level within 1.2 eV of the vacuum is left out.", "r²SCAN+rVV10": {"clean_slab_over_the_whole_zone": {"highest_filled": -8.15, "lowest_empty": -1.94}, "free_adsorbate": {"highest_filled": -6.22, "lowest_empty": -1.66}, "with_the_adsorbate_on_the_mesh": {"highest_filled": -7.41, "lowest_empty": -2.36, "shares_of_those_on_the_adsorbate": [0.98, 0.96]}}, "HSE06": {"clean_slab_over_the_whole_zone": {"highest_filled": -9.09, "lowest_empty": -1.75}, "free_adsorbate": {"highest_filled": -7.09, "lowest_empty": -1.31}, "with_the_adsorbate_on_the_mesh": {"highest_filled": -7.81, "lowest_empty": -1.95, "shares_of_those_on_the_adsorbate": [0.98, 0.96]}}}, "runs_below": "They are those on the slab with its adsorbate, and any that ran out of memory. The references' had like inputs, and are left out with their warnings. The first steps were stopped after six on purpose, which the DFT code can call a failure.", "run_times": ["relaxations with a learned potential, and not DFT, 2 runs (112 atoms): 2 to 52 s each on one shared H100.", "anneals by molecular dynamics, and relaxations with a learned potential, and not DFT (112 atoms): 45 s on one shared H100.", "search for poses with the learned potential PET-MAD-S 1.6.0 and D3 (112 atoms): 1,680 s on 16 vCPUs (AMD EPYC).", "r²SCAN+rVV10 first steps from several poses in the DFT code, 3 runs (112 atoms): 105 to 198 s each on 8 vCPUs (AMD EPYC).", "r²SCAN+rVV10 relaxation, 4 runs (112 atoms): 176 to 206 s each on 8 vCPUs (AMD EPYC).", "r²SCAN+rVV10 single point (112 atoms): 178 s on 8 vCPUs (AMD EPYC).", "rev-vdW-DF2 and RPBE single points (112 atoms): 29 s on 8 vCPUs (AMD EPYC).", "HSE06 single point (112 atoms): 25 s on one H200.", "ωB97M-V single point (112 atoms): 21 s on one H200."]}